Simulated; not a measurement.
{"film": "amorphous InGaZnO₄ (cooled at 3 K/ps)", "defect": "an oxygen vacancy", "method": "Plane-wave PAW DFT in VASP 6.6.1, with the potentials In_d, Ga_d_GW, Zn, O and H, at 450 eV, in a periodic amorphous cell of about 72 metal atoms, made self-consistent at the one k-point (¼, ¼, ¼). Each run begins with a rough one in PBEsol, which in a charged cell gives a BRMIX warning, as it starts from neutral atoms. Every run is a single point at a structure that r²SCAN relaxed in our DFT code, in a cell that a learned potential had quenched. A defect's structure is a minimum from a search about one site. It needn't be the lowest there, nor its charge the stable one. The cell has one defect for about 100 O, and a uniform background cancels any charge. Its O are matched to the perfect film's by the least movement, which also names any vacant site, and a distance from the defect is from the nearest of that site and its H. r²SCAN and LAK are meta-GGAs, and HSE06 is a screened hybrid. A quadrupole coupling, as NMR sees it, is C_Q = eQV_zz/h, where V_zz is the largest principal value in size of the electric field gradient at the nucleus, with the atoms at rest and no spin. η is that tensor's asymmetry, from 0 to 1, and near 1 the sign of C_Q means little. Q is 2.85783 for ²H, −25.58 for ¹⁷O, 772 for ¹¹⁵In, 107 for ⁷¹Ga and 122 for ⁶⁷Zn, in mb (Pyykkö, Mol. Phys. 116, 1328, 2018), the last good to 8%. The cores are frozen, so their polarisation is left out. The atoms described are any H, any hydroxyl's O, the nearest metal to any H on metal and, where electrons are trapped, the nearby metal or pair of metals whose spheres gain most s electrons in r²SCAN. Beside an H, those must also match the metals that hold the electrons in our DFT code. If that leaves no O or no metal, the most changed one is added, which is that within 4 Å whose 1s level the defect moves most, up or down. In, Ga and Zn count as bonded to O within 2.65, 2.35 and 2.5 Å, and to H within 2.45, 2.2 and 2.25, and H to O within 1.3.", "film's_making": "The film is modelled by 8 cubic, periodic and stoichiometric cells of 168 atoms, with no surface and no hydrogen of their own. A learned potential cooled each from a melt, at 3 K/ps from 1,900 to 700 K, at no pressure. r²SCAN relaxed the cells to zero pressure, though a cube keeps a shear stress of about 1 GPa, and aged them: it put a vacancy (neutral, and +2) or a proton at each O, or a hydride beside each metal atom, relaxed, undid that and relaxed again, and kept any form that was over 0.04 eV lower with no O–O or metal–metal bond. A wider search can still find lower ones. A sputtered or ALD film isn't made so, and its structure may differ.", "known_errors": "Against PySCF's r²SCAN with all electrons in 11 small molecules, the gradients at In, Ga and Zn were on average 10 to 12% too small with the usual potentials, and 2 to 4% with semicore ones, which free the next s and p shells. With either they were about 4% too small at O, and 3% too large at H. In four cells of amorphous InGaZnO₄, semicore potentials raised In's by 10%, Ga's by 9% and Zn's by 4%. No value here is corrected for that. In five defects' cells with the usual potentials, a cutoff of 600 eV or four k-points moved an element's in r²SCAN by under 1% on average. No larger cell was tried, and no second code has repeated a film.", "lab_check": "Against seven measured couplings of Zn, Ga and O in crystalline oxides and hydroxides, r²SCAN's median miss was 20%, which misses our bar of 15%, LAK's 20% and HSE06's 18%. r²SCAN's were 20 to 26% too small at three Ga, 43% at the one Zn, and up to 17% too large at three O. With semicore potentials, which we tried afterwards, its median miss was 18%. We found none at In or H, or in a film.", "series": "Quadrupole couplings: oxygen vacancies in amorphous InGaZnO₄ (cooled at 3 K/ps)", "cell": {"name": "cell 8, site 120", "atoms_with_no_defect": "In24 Ga24 Zn24 O96", "side_Å": 12.8, "film's_density_g/cm³": 5.88}, "charge": "+2", "metals_about_the_vacant_site_in_the_perfect_film": "InGaZn2", "atoms_within_4_Å_of_the_defect_or_described_below,_by_their_numbers_in_this_cell,_xyz_in_Å": "the vacant site: 0.00 0.00 0.00; Ga 31: 0.68 -1.71 -0.54; O 97: 1.85 -0.77 0.59; In 13: 0.87 0.63 1.82; O 92: -0.90 -2.10 0.39; O 111: -0.45 -1.36 -1.97; O 104: 1.39 2.08 0.32; Zn 59: -1.98 -0.76 1.37; Zn 57: 0.07 2.27 -1.14; O 79: -1.19 0.83 2.19; O 76: -1.52 2.41 -0.08; O 75: 0.60 1.40 -2.73; O 147: 1.05 -1.28 2.98; O 81: 1.92 -2.93 -1.07; In 3: -0.49 -0.25 -3.65; In 22: -2.16 -2.53 -1.71; O 127: -3.71 -0.51 0.48; Ga 25: 2.71 -1.91 2.03", "nuclei": [{"nucleus": "¹⁷O of atom 97", "is": "the most changed O within 4 Å", "neighbours_(and_how_many_O_each_metal_has)": "Ga at 1.88 Å (4 O), Ga at 2.03 Å (5 O), In at 2.12 Å (5 O)", "from_the_defect_Å": 2.09, "in_the_perfect_film": "Ga at 1.89 Å (5 O), Zn at 1.95 Å (4 O), In at 2.16 Å (6 O)", "moved_from_there_Å": 1.2, "in_the_perfect_film_in_r²SCAN": {"C_Q_MHz": 4.06, "η": 0.95}, "C_Q_MHz": {"r²SCAN": 4.46, "LAK": 4.24, "HSE06": 4.57}, "η": {"r²SCAN": 0.73, "LAK": 0.81, "HSE06": 0.69}}, {"nucleus": "¹¹⁵In of atom 13", "is": "the most changed metal within 4 Å", "neighbours": "O at 2.05, 2.10, 2.12, 2.15 and 2.25 Å; nearest metal Ga at 3.02 Å", "from_the_defect_Å": 2.12, "in_the_perfect_film": "O at 2.09, 2.14, 2.16, 2.21, 2.22 and 2.22 Å; nearest metal Ga at 3.00 Å", "moved_from_there_Å": 0.15, "in_the_perfect_film_in_r²SCAN": {"C_Q_MHz": -156, "η": 0.85}, "C_Q_MHz": {"r²SCAN": -113, "LAK": -112, "HSE06": -118}, "η": {"r²SCAN": 0.42, "LAK": 0.41, "HSE06": 0.44}}], "other_atoms_within_4_Å": {"columns": "the atom (and its neighbours), its distance from the defect in Å, C_Q in MHz in the perfect film in r²SCAN, the same here in r²SCAN, LAK and HSE06, and η here in r²SCAN", "rows": ["Ga 31 (4 O) 1.91 23.6 27.5 27.3 28.4 0.46", "O 92 (In2GaZn) 2.32 1.73 3.07 2.90 3.16 0.91", "O 111 (In2Ga) 2.44 3.18 5.40 4.89 5.71 0.46", "O 104 (InGaZn, was InGaZn2) 2.52 -2.64 2.98 2.81 3.14 0.36", "Zn 59 (4 O, was 5 O) 2.53 -16.5 16.2 16.5 16.5 0.14", "Zn 57 (4 O) 2.54 -18.2 42.4 43.2 42.7 0.52", "O 79 (In2GaZn) 2.63 -2.11 3.40 3.25 -3.55 0.98", "O 76 (InGaZn) 2.85 5.74 4.95 4.56 5.18 0.50", "O 75 (In3Zn) 3.13 1.25 1.55 1.44 1.57 0.89", "O 147 (In2Ga2) 3.41 -1.95 -2.31 -2.22 -2.41 0.27", "O 81 (GaZn2) 3.66 4.89 5.22 4.96 5.38 0.42", "In 3 (5 O) 3.69 352 319 314 335 0.76", "In 22 (5 O) 3.74 91 -121 -119 -125 0.32", "O 127 (Ga2Zn) 3.78 5.28 5.50 5.14 5.68 0.59", "Ga 25 (5 O) 3.89 25.5 21.3 21.5 22.2 0.58"]}, "run_times": ["r²SCAN ground state, with core levels and field gradients, in VASP, 2 runs (167 to 168 atoms): 505 to 799 s each on 16 vCPUs (AMD EPYC, Intel Xeon).", "LAK ground state, with core levels and field gradients, in VASP (167 atoms): 800 s on 16 vCPUs (Intel Xeon).", "HSE06 ground state, with core levels and field gradients, in VASP (167 atoms): 3,294 s on 16 vCPUs (AMD EPYC)."]}